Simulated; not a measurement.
{"formula": "CuGa2AsS2", "space_group": "I-4m2", "property": "Pockels effect", "method": {"name": "r²SCAN perturbation theory for χ⁽²⁾, the Raman tensors, the Born charges and the vibrations at Γ, in a clamped cell at 0 K and at low optical frequency", "program": "The DFT code, with our own scripts for combining those by Veithen, Gonze and Ghosez's formula", "known_error": "The error of these figures isn't known, since our tests against measurement counted no such run."}, "notes": ["Copper's filled 3d levels lie too high in r²SCAN, which often makes the gap far too narrow, so the electrons' response may be several times too large.", "The remaining notes are on the crystal's structure and ground state.", "r²SCAN puts Cu's and Ag's filled d levels too high, so such a compound's gap is typically 0.6 to 1.1 eV too narrow, and can close."], "caution": "Some of these results are doubtful; see the notes after them.", "structure": {"cell": {"a": 3.841, "c": 16.24}, "sites": [["Cu", "2a", 0, 0, 0], ["Ga", "4e", 0, 0, 0.3393], ["As", "2c", 0, 0.5, 0.25], ["S", "4f", 0, 0.5, 0.5782]], "relaxed_in": "r²SCAN", "starting_structure": "a calculated one, made by putting other elements into a structure from the Materials Project or the Crystallography Open Database and relaxing it with the learned potential PET-OMat"}, "values": {"largest_r_pm_per_V": null, "largest_n3r_pm_per_V": null, "largest_n3r_over_the_permittivity_along_the_field_pm_per_V": null}, "ground_state": {"method": "r²SCAN", "program": "dft", "energy_above_hull_meV_per_atom": 39, "magnetic_order": "none"}, "notes_on_the_results": {"notes": ["This run failed a check, so its figures are only in these notes, as calculated, and aren't given as values. In r²SCAN the least direct gap is only 0.40 eV, under our limit of 0.7 eV, below which a response of third order depends strongly on the gap, and may not be converged.", "The electrons' response keeps r²SCAN's own gap, which is about 0.4 eV on its k-mesh, though a mesh can miss the band edges. The cell is clamped, as above its acoustic resonances, so the part that a piezoelectric strain adds is left out.", "r in pm/V, with its electrons' and its ions' parts in brackets, and x, y and z along a, b and c: r₅₁ = −3.59 (−3.65, +0.07), r₁₃ = −3.44 (−3.67, +0.23), and symmetry gives the rest.", "The largest coefficient for any polarisation of the light and direction of the field is 4.09 pm/V, for light polarised at θ = 54° from z and φ = 0° from x, and a field at θ = 57° from z and φ = 0° from x. The clamped permittivity along that field is 12.2.", "Of that coefficient, taken as positive, the electrons give +4.22 pm/V and the ions −0.14. The ions' largest parts come from the vibrations at 243 cm⁻¹ (+0.97 pm/V, with its kinetic energy 77% on S and 19% on Cu), 303 cm⁻¹ (−0.60 pm/V, with 77% on S and 20% on Ga) and 74 cm⁻¹ (−0.33 pm/V, with 54% on Cu, 19% on Ga and 17% on As).", "The electrons' refractive index n at low frequency is 3.065 for light polarised across c and 3.073 along it. A field E changes the refractive index n by −n³rE/2.", "The product n³r reaches 118 pm/V, for about the same light and field as r.", "The ratio of n³r to the clamped permittivity along the field reaches 9.80 pm/V, for light polarised at θ = 58° from z and φ = 0° from x, and a field at θ = 45° from z and φ = 0° from x. There n is 3.067, the clamped permittivity is 11.9, and r is 4.03 pm/V, of which the electrons give +4.19 pm/V and the ions −0.16. The ions' largest parts come from the vibrations at 243 cm⁻¹ (+0.78 pm/V, with its kinetic energy 77% on S and 19% on Cu) and 303 cm⁻¹ (−0.48 pm/V, with 77% on S and 20% on Ga)."]}, "run_times": {"this_property": ["r²SCAN DFPT Raman tensors and χ⁽²⁾ with their ground state (6 atoms, 72 k-points, 3,087-point k-mesh for the density and further k-points of its own for the field's response): 6.0 min on 16 vCPUs (AMD EPYC).", "r²SCAN DFPT Γ-point phonons, permittivity and Born charges with their ground state (6 atoms, 400 k-points, further k-points of its own for the field's response): 40 s on 16 vCPUs (AMD EPYC).", "Together these used 1.8 vCPU-hours."]}}